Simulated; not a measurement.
{"formula": "Cs2W3O9(TeO3)", "space_group": "P6_3", "property": "refractive index and optical absorption", "method": {"name": "r²SCAN by independent particles, moved to HSE06's gap, without excitons, local fields, phonons or spin–orbit coupling", "program": "dft", "known_error": "In our tests on 54 crystals with direct gaps over 1.2 eV, it missed the refractive index measured below the gap by 3% on average, while Abbe numbers were about a quarter too high, and absorption near the edge was often only half the measured."}, "notes": ["If p, d or f levels of W and Te form a band edge, spin–orbit coupling mixes them, which can brighten a weak or forbidden transition, though not one that parity forbids.", "The onsets share the error of HSE06's gap. In our tests on 35 oxides of early transition metals to which it gave over 4 eV, HSE06's gap was always wider than the measured one, mostly an edge of absorption, by 1.0 eV on average.", "The remaining notes are on the crystal's structure and ground state.", "In a wide-gap oxide of Ti, V, Nb, Ta, Mo or W, the gap in r²SCAN is typically 0 to 15% below the measured edge of absorption, by our tests.", "With spin–orbit coupling a gap in r²SCAN is usually too narrow, so it needn't be nearer the real one than the gap without."], "caution": "Some of these results are doubtful; see the notes after them.", "values": {"refractive_index_at_long_wavelengths": 2.05, "electronic_permittivity": 4.22, "refractive_index_at_589_nm": 2.12, "refractive_index_at_589_nm_by_polarisation": {"across c": 2.13, "along c": 2.1}, "birefringence_at_long_wavelengths": 0.018, "birefringence_at_589_nm": 0.028, "abbe_number": 23, "onset_of_direct_absorption_at_1_per_μm_eV": 4.2, "onset_above_band_gap_eV": 0.11, "onset_of_direct_absorption_at_10_per_μm_eV": 4.94, "direct_absorption_at_589_nm_per_μm": 0, "efficiency_of_an_ideal_solar_cell_0.5_μm_thick_by_direct_absorption_percent": 0.0}, "structure": {"cell": {"a": 7.339, "c": 12.552}, "sites": [["Cs", "2b", "1/3", "2/3", 0], ["Cs", "2b", "1/3", "2/3", 0.3611], ["W", "6c", 0.147, 0.3382, 0.6664], ["Te", "2a", 0, 0, 0.431], ["O", "6c", 0.09, 0.5482, 0.6299], ["O", "6c", 0.1218, 0.2479, 0.1748], ["O", "6c", 0.1269, 0.8658, 0.5026], ["O", "6c", 0.1935, 0.3867, 0.8025]], "relaxed_in": "r²SCAN", "starting_structure": "a measured one from the Crystallography Open Database"}, "ground_state": {"method": "r²SCAN", "program": "dft", "energy_above_hull_meV_per_atom": 0, "magnetic_order": "none"}, "notes_on_the_results": {"notes": ["Every transition is moved up by 0.88 eV, which makes the least direct gap 4.09 eV, as in HSE06. That is also its band gap.", "The transition across r²SCAN's least direct gap, at Γ, is weak: its Kane energy 2|p|²/m is 0.02 eV, as a mean over polarisations (0.04 across c and 0.00 along c). That is summed over the 4 transitions within about 0.03 eV of the lowest. The first transition at that point whose mean Kane energy is 1 eV or more lies 0.95 eV higher.", "The polarisations' onsets lie close together: their spread, from where one reaches 1 per μm to where all do, is 0.04 eV.", "Up to 11 eV, the mean ε₂, smoothed by 0.1 eV, has peaks of 7.9 at 5.7 eV and 2.9 at 8.6 eV.", "Spin–orbit coupling, which is left out, narrows the least direct gap by 0.23 eV, and may move the onsets by as much.", "The remaining notes are on the crystal's structure and ground state.", "The ground state's band edges weren't searched for again with spin–orbit coupling, so its gap with that may be too wide."]}, "run_times": {"this_property": ["HSE06 single point with band energies (36 atoms, 18 k-points, bands at 3 k-points): 1.7 min on 16 vCPUs (AMD EPYC).", "r²SCAN single point with independent-particle optics (36 atoms, 48 k-points, 297 bands, k·p interpolation between the k-points): 3.5 min on 4 vCPUs (AMD EPYC).", "r²SCAN single point with independent-particle optics (36 atoms, 48 k-points, 1 k-point for the optics, 90 empty bands): 27 s on 16 vCPUs (AMD EPYC).", "Together these used 49 vCPU-minutes."]}}